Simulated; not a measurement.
{"formula": "HfRh6Sn", "space_group": "P4/mmm", "property": "relaxed structure and formation energy", "method": {"name": "r²SCAN", "program": "dft", "known_error": "On alloys and other crystals with few anions or none in our tests, it missed measured formation enthalpies by 0.05 eV per atom and volumes by 1.5% on average. Its competing phases and elements may have used any of our builds. Put on one zero, their energies agreed within 0.13 meV per atom in nine of ten, but about one magnetic run in fifty ended in another state."}, "notes": ["A learned potential took the relaxation's first steps, and DFT finished it. No distortion of lower symmetry was looked for, except any that an order of spins or orbitals brings, so the crystal may be unstable against one.", "The values with spin–orbit coupling rest on a further run, with no atom moved. All the others leave it out.", "The hull is built from a list of measured and predicted phases of these elements, in the same method. Most of those were relaxed by a learned potential and then loosely by DFT, which in a few left the potential's cell as it was.", "In our tests the cohesive energies of 22 transition metals missed by 0.4 eV per atom on average, and a compound carries its elements' errors in proportion.", "The states at the Fermi level are averaged over about 0.1 eV.", "A label such as Rh1 counts that element's sites, in the structure's order.", "The formation energy is relative to hcp Hf, fcc Rh and grey Sn.", "Our list of phases has no other structure of this formula, so none was compared.", "r²SCAN puts grey tin, the reference for Sn, about 0.1 eV per atom too far below white tin, the metal (against the real difference in Mehl et al., arXiv:2010.07168). So a metal's formation energy can be about 0.1 eV too high for each Sn atom, as our fit to measured intermetallics also finds, with a wide scatter. That changes its energy above the hull only where elemental Sn is a competing phase."], "values": {"formation_energy_eV_per_atom": -0.533, "energy_above_hull_meV_per_atom": 1, "cohesive_energy_eV_per_atom": 5.82, "band_gap_eV": 0.0, "states_at_fermi_level_per_eV_per_atom": 0.68, "unenhanced_sommerfeld_coefficient_mJ_per_K2_per_mol_of_atoms": 1.6, "density_g_per_cm3": 12.59, "volume_Å3_per_atom": 15.08, "magnetic_order": "none", "formation_energy_with_spin_orbit_eV_per_atom": -0.531, "band_gap_with_spin_orbit_eV": 0.0, "states_at_fermi_level_with_spin_orbit_per_eV_per_atom": 0.69, "dimensions_of_bonding": 3, "is_polar": false, "nearest_neighbours_Å": {"Hf–Rh": 2.77, "Rh–Rh": 2.77, "Rh–Sn": 2.78}, "neighbours": {"Hf": "12 Rh (8 at 2.77 and 4 at 2.78 Å) [cuboctahedron]", "Rh1": "8 Rh at 2.77 Å and 4 Hf at 2.78 Å [cuboctahedron]", "Rh2": "4 Sn at 2.78 Å and 8 Rh at 2.78 Å [cuboctahedron]", "Rh3": "2 Hf at 2.77 Å, 8 Rh (2 at 2.77 and 6 at 2.78 Å) and 2 Sn at 2.78 Å [cuboctahedron]", "Sn": "12 Rh at 2.78 Å [cuboctahedron]"}, "shortest_distances_of_other_pairs_Å": {"Hf–Sn": 3.91, "Hf–Hf": 3.93, "Sn–Sn": 3.93}, "lowest_mixture_of_other_formulas": [{"formula": "Rh3Sn", "space_group": "I4/mmm", "share_of_atoms": 0.5, "formation_energy_eV_per_atom": -0.289, "structure_is_from": "our own calculations"}, {"formula": "HfRh3", "space_group": "Pm-3m", "share_of_atoms": 0.5, "formation_energy_eV_per_atom": -0.779, "structure_is_from": "the Materials Project"}], "energy_above_that_mixture_meV_per_atom": 1}, "structure": {"cell": {"a": 3.925, "c": 7.828}, "sites": [["Hf", "1a", 0, 0, 0], ["Rh", "1c", 0.5, 0.5, 0], ["Rh", "1d", 0.5, 0.5, 0.5], ["Rh", "4i", 0, 0.5, 0.2492], ["Sn", "1b", 0, 0, 0.5]], "relaxed_in": "r²SCAN", "before_relaxation": {"source": "a guess, made by putting other elements into another crystal's structure, and relaxing or resizing it with learned potentials", "space_group": "P4/mmm", "cell": {"a": 3.918, "c": 7.836}, "sites": [["Hf", "1a", 0, 0, 0], ["Rh", "1c", 0.5, 0.5, 0], ["Rh", "1d", 0.5, 0.5, 0.5], ["Rh", "4i", 0, 0.5, 0.2499], ["Sn", "1b", 0, 0, 0.5]]}}, "notes_on_the_results": {"notes": ["The relaxed crystal is itself among the listed phases, one built by analogy with a form of HfPd₆Sn.", "No lower state came from starting with parallel spins."]}, "run_times": {"relaxation_and_ground_state": ["The learned potential PET-MAD, first guess at the structure, which DFT may not use (8 atoms): 10 s on 4 vCPUs (AMD EPYC).", "r²SCAN single point, 5 runs (8 atoms): from 8 s (294 k-points, light settings) to 17 s (810 k-points) on 4 vCPUs (AMD EPYC), summing to 60 s.", "r²SCAN relaxation (8 atoms, 294 k-points, 4 steps): 16 s on 4 vCPUs (AMD EPYC).", "r²SCAN single point with band energies (8 atoms, 384 k-points, bands at 186 k-points): 18 s on 4 vCPUs (AMD EPYC).", "r²SCAN single point with density of states (8 atoms, 144 k-points, 1,152-point k-mesh for the density of states): 15 s on 4 vCPUs (AMD EPYC).", "r²SCAN+SOC single point with density of states (8 atoms, 144 k-points, 1,152-point k-mesh for the density of states): 20 s on 16 vCPUs (AMD EPYC).", "Together these used 13 vCPU-minutes."]}}